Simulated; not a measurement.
{"formula": "SrO", "space_group": "Fm-3m", "property": "vacancy", "of": {"defect": "Sr vacancy", "charge": 0}, "method": {"name": "r²SCAN supercell, relaxed in a fixed cell", "program": "dft", "known_error": "In 25 pure metals the vacancy's energy was 0.3 eV from the measured one on average and up to 1.1 eV off, and five vacancies other than O's in compounds with a gap were 0.2 to 1.1 eV too low; no alloy or metallic compound was checked, and of magnetic compounds only two oxides, whose O vacancies were 0.3 and 0.9 eV too high."}, "notes": ["It is in a supercell of 64 atoms that repeats every 10.3 Å.", "In the compound the chemical potential of Sr is at most its element's, and wherever it is lower, the vacancy costs less by as much.", "Only the neutral defect was calculated, though in a crystal with a gap a charged one may cost less.", "The remaining notes are on the crystal's structure and ground state.", "The gap in r²SCAN is typically 20 to 30% too narrow, by our tests."], "caution": "Some of these results are doubtful; see the notes after them.", "values": {"formation_energy_with_its_atom_put_in_its_element_eV": 8.19, "the_same_with_no_atom_moved_eV": 9.11, "element_as": "fcc Sr (space group Fm-3m, ferromagnetic in r²SCAN, unlike the real metal; the moments lower that metal by about 8 meV per Sr atom)", "change_of_net_moment_muB": 2.0}, "structure": {"cell": {"a": 5.16}, "sites": [["Sr", "4a", 0, 0, 0], ["O", "4b", 0.5, 0.5, 0.5]], "relaxed_in": "r²SCAN", "starting_structure": "a measured one from the Crystallography Open Database"}, "ground_state": {"method": "r²SCAN", "program": "dft", "energy_above_hull_meV_per_atom": 0, "magnetic_order": "none"}, "notes_on_the_results": {"notes": ["Relaxing moves the nearest atoms: 6 O by 0.20 Å outwards.", "The crystal's gap in r²SCAN is 3.80 eV, and the vacancy leaves 2.0 empty states about 0.2 eV above the valence band.", "Many real oxides, nitrides and halides trap a hole on one or two anions beside a cation's vacancy, and a functional without exact exchange tends to spread it. So such a vacancy's empty levels may lie much deeper in the gap, and nothing here shows that it is a shallow acceptor.", "A learned potential (PET-OMat) gave DFT its first guess, and found no other low minimum by pushing the atoms around this vacancy. A further starting structure for DFT had a new bond between two of the vacancy's anions. That gave no clearly lower form. Also relaxed: the same site from a starting structure with bonded anions, 1.54 eV higher (its largest move is O's 1.06 Å, its shortest new contact is O–O at 1.54 Å and its highest filled level lies about 0.4 eV above the valence band).", "The remaining notes are on the crystal's structure and ground state.", "Learned potentials relaxed some other structures of this formula and put them higher, and DFT didn't calculate them, so one may still be lower."]}, "run_times": {"this_property": ["The learned potential PET-OMat, relaxations of a supercell with a vacancy (63 atoms, 1 defect position): 35 s on 16 vCPUs (Intel Xeon).", "r²SCAN relaxation in a fixed cell, 4 runs (2×2×2 k-mesh): from 18 s (64 atoms, 3 steps) to 41 s (63 atoms, spin-polarised, 4 steps) on 16 vCPUs (AMD EPYC), summing to 1.9 min.", "r²SCAN single point, 8 runs (63 atoms, spin-polarised): from 25 s to 34 s (both of those: 2×2×2 k-mesh) on 16 vCPUs (AMD EPYC), summing to 4.1 min.", "r²SCAN single point, 2 runs (2 atoms): 3 s (256 k-points) and 4 s (864 k-points) on 4 vCPUs (AMD EPYC).", "Together these used 1.8 vCPU-hours.", "Its runs, timed or not, include those on the perfect crystal, but not any shared ones behind its element's energy."]}}